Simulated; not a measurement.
{"film": "amorphous In–Ga–Zn oxide (In:Ga:Zn = 1:2:1)", "defect": "one added H", "method": "Plane-wave PAW DFT in VASP 6.6.1, with the potentials In_d, Ga_d_GW, Zn, O and H, at 450 eV, in a periodic amorphous cell of about 72 metal atoms, made self-consistent at the one k-point (¼, ¼, ¼). Each run begins with a rough one in PBEsol, which in a charged cell gives a BRMIX warning, as it starts from neutral atoms. Every run is a single point at a structure that r²SCAN relaxed in our DFT code, in a cell that a learned potential had quenched. A defect's structure is a minimum from a search about one site. It needn't be the lowest there, nor its charge the stable one. The cell has one defect for about 100 O, and a uniform background cancels any charge. Its O are matched to the perfect film's by the least movement, which also names any vacant site, and a distance from the defect is from the nearest of that site and its H. The O K edge is the absorption of X-rays by one O's 1s electron, in the dipole approximation, as the mean of three polarisations. The cell is made self-consistent, without spin, with a whole 1s electron or half of one taken from that O and from the cell, in the meta-GGA r²SCAN or LAK. With that density held, the empty levels are found at four special k-points. A line's energy is its level, plus the cost in total energy of the whole hole in the same functional, plus one constant for each method, which puts crystalline ZnO's highest peak at 537.6 eV, the median of seven published spectra, which span 1.1 eV. Lines are Gaussians, 1 eV wide at half height, and there are no vibrations or excitations of a second electron. Everything is for 528 to 548 eV. The edge is where the cross-section first reaches 0.25 Mb, the mean energy is weighted by it, and a peak is a maximum that stands out by 3% of the highest. An initial-state shift is the depth of r²SCAN's 1s level with no hole, less the mean in the perfect cell. For that, the levels of the half of the atoms that lie furthest from the defect are aligned with the perfect cell's. The O is the hydroxyl's, or at a vacancy the one within 4 Å whose level the vacancy changes most, up or down. It's compared with the O at the same site of the perfect film. A film's spectrum would be the mean over all its O. The initial-state shifts aren't corrected for the charged defect's periodic images or background. In, Ga and Zn count as bonded to O within 2.65, 2.35 and 2.5 Å, and to H within 2.45, 2.2 and 2.25, and H to O within 1.3.", "film's_making": "The film is modelled by 8 cubic, periodic and stoichiometric cells of 171 atoms, with no surface and no hydrogen of their own. A learned potential cooled each from a melt, at 10 K/ps from 1,900 to 700 K, at no pressure. r²SCAN relaxed the cells to zero pressure, though a cube keeps a shear stress of about 1 GPa, and aged them: it put a vacancy (neutral, and +2) or a proton at each O, or a hydride beside each metal atom, relaxed, undid that and relaxed again, and kept any form that was over 0.04 eV lower with no O–O or metal–metal bond. A wider search can still find lower ones. A sputtered or ALD film isn't made so, and its structure may differ.", "known_errors": "At three sites in r²SCAN with a whole hole, a 3×3×3 mesh in place of the four k-points changed the cross-section by 1% on average, and moved the edge and peaks by at most 0.1 eV, though a faint peak can come or go. No larger cell was tried, and no second code has repeated a spectrum.", "lab_check": "Six measured peaks of crystalline β-Ga₂O₃, In₂O₃ and Mg(OH)₂ were compared with our nearest ones. On the scale that we had fixed beforehand, from the highest peaks of ZnO and MgO, r²SCAN's with a whole hole were 1.0 eV off on average, or 30% of the peaks' spacing, which misses our bar of 15%. That matched different peaks of MgO, so after seeing the spectra we set the scale here on ZnO alone. On it the miss is 0.5 eV (15%) with a whole hole in either functional, which is no fresh test. Half a hole does as well on the oxides, but gives no separate first peak in the hydroxide. The heights weren't checked, and we found no measured spectrum of a film like these or of a defect.", "series": "O K edges: added H atoms in amorphous In–Ga–Zn oxide (In:Ga:Zn = 1:2:1)", "cell": {"name": "cell 7, site 89", "atoms_with_no_defect": "In18 Ga36 Zn18 O99", "side_Å": 12.81, "film's_density_g/cm³": 5.66}, "charge": "+1", "hydrogen_is": "a hydroxyl", "atoms_within_4_Å_of_the_defect_or_described_below,_by_their_numbers_in_this_cell,_xyz_in_Å": "H 171: 0.00 0.00 0.00; O 168: -0.40 0.74 -0.49; O 91: -0.38 -2.16 0.97; In 12: -1.08 -0.05 -2.39; Zn 71: -2.02 1.57 0.85; O 129: 2.33 -0.78 1.37; O 148: -2.70 -0.24 0.77; In 9: 0.70 2.72 -0.44; Zn 63: 2.76 0.76 0.18; In 10: -1.57 -0.94 2.34; O 160: 2.18 1.43 -1.53; Zn 59: -1.98 -2.54 -0.13; O 89: 0.76 -0.60 -3.17; O 92: -1.44 -2.21 -2.01; O 164: -0.64 3.12 1.14; O 100: 2.24 2.37 1.15; Zn 54: 0.21 -3.05 -1.63; O 144: -1.62 1.18 2.85; O 109: -3.16 0.15 -1.86; O 96: 1.94 -3.04 -0.85; Zn 61: 1.53 -1.60 2.99; Ga 28: 2.43 0.06 -2.86; Ga 53: 2.78 -2.47 0.61; O 120: -0.31 3.13 -2.23", "O": "atom 168", "is": "a hydroxyl's O", "neighbours_(and_how_many_O_each_metal_has)": "In at 2.17 Å (5 O), In at 2.26 Å (6 O), Zn at 2.26 Å (5 O); H at 0.971 Å", "from_the_defect_Å": 0.97, "in_the_perfect_film": "Zn at 1.97 Å (5 O), In at 2.06 Å (5 O), In at 2.12 Å (6 O)", "moved_from_there_Å": 0.24, "initial-state_shift_in_r²SCAN_eV": 1.0, "of_which_the_change_from_the_perfect_film_eV": 1.59, "absorption_in_the_perfect_film": {"cross-section_in_Mb_at_every_0.5_eV_from_528_eV": {"r²SCAN, whole hole": "0.00 0.00 0.00 0.00 0.02 0.08 0.22 0.40 0.56 0.74 0.83 0.77 0.78 0.77 0.74 0.75 0.77 0.76 0.68 0.58 0.51 0.55 0.61 0.59 0.58 0.53 0.42 0.35 0.32 0.30 0.27 0.28 0.31 0.36 0.42 0.45 0.43 0.42 0.41 0.38 0.37", "r²SCAN, half a hole": "0.00 0.00 0.00 0.01 0.05 0.12 0.25 0.40 0.58 0.77 0.83 0.82 0.81 0.76 0.81 0.94 1.00 0.93 0.83 0.68 0.64 0.71 0.76 0.77 0.78 0.68 0.53 0.44 0.39 0.34 0.33 0.34 0.38 0.44 0.48 0.47 0.47 0.46 0.42 0.40 0.44", "LAK, whole hole": "0.00 0.00 0.00 0.01 0.03 0.10 0.24 0.41 0.57 0.76 0.84 0.78 0.79 0.77 0.73 0.74 0.74 0.70 0.62 0.53 0.49 0.55 0.58 0.55 0.55 0.52 0.42 0.35 0.32 0.29 0.27 0.27 0.30 0.36 0.42 0.44 0.41 0.42 0.40 0.37 0.36"}, "peaks_in_eV_(and_Mb)": {"r²SCAN, whole hole": "532.9 (0.83), 536.1 (0.77), 539.0 (0.61), 545.4 (0.45)", "r²SCAN, half a hole": "532.9 (0.83), 535.9 (1.00), 539.8 (0.79), 545.0 (0.48)", "LAK, whole hole": "532.9 (0.84), 538.9 (0.58), 545.3 (0.44)"}, "edge_eV": {"r²SCAN, whole hole": 531.1, "r²SCAN, half a hole": 531.0, "LAK, whole hole": 531.04}, "mean_energy_eV": {"r²SCAN, whole hole": 538.3, "r²SCAN, half a hole": 538.4, "LAK, whole hole": 538.24}}, "absorption_with_the_defect": {"cross-section_in_Mb_at_every_0.5_eV_from_528_eV": {"r²SCAN, whole hole": "0.00 0.00 0.00 0.00 0.00 0.00 0.00 0.00 0.01 0.07 0.18 0.35 0.64 1.04 1.34 1.24 1.10 1.06 1.02 0.98 0.89 0.80 0.70 0.60 0.54 0.52 0.56 0.60 0.55 0.44 0.36 0.32 0.30 0.28 0.26 0.26 0.34 0.44 0.50 0.48 0.45", "r²SCAN, half a hole": "0.00 0.00 0.00 0.00 0.00 0.00 0.00 0.00 0.01 0.04 0.12 0.25 0.42 0.67 0.88 0.93 0.97 0.97 0.98 1.13 1.23 1.12 0.99 0.93 0.83 0.78 0.78 0.78 0.71 0.59 0.48 0.41 0.38 0.32 0.29 0.32 0.40 0.49 0.53 0.51 0.49", "LAK, whole hole": "0.00 0.00 0.00 0.00 0.00 0.00 0.00 0.00 0.02 0.11 0.23 0.38 0.67 1.08 1.35 1.23 1.08 1.05 1.00 0.94 0.83 0.74 0.65 0.56 0.51 0.49 0.54 0.59 0.54 0.44 0.37 0.33 0.30 0.29 0.27 0.26 0.32 0.42 0.49 0.47 0.44"}, "peaks_in_eV_(and_Mb)": {"r²SCAN, whole hole": "535.1 (1.35), 541.5 (0.60), 547.0 (0.50)", "r²SCAN, half a hole": "537.9 (1.23)", "LAK, whole hole": "535.1 (1.35), 541.5 (0.59), 547.1 (0.49)"}, "edge_eV": {"r²SCAN, whole hole": 533.24, "r²SCAN, half a hole": 533.48, "LAK, whole hole": 533.08}, "mean_energy_eV": {"r²SCAN, whole hole": 539.03, "r²SCAN, half a hole": 539.67, "LAK, whole hole": 538.96}}, "change_from_the_perfect_film_eV": {"edge": {"r²SCAN, whole hole": 2.14, "r²SCAN, half a hole": 2.48, "LAK, whole hole": 2.04}, "mean energy": {"r²SCAN, whole hole": 0.73, "r²SCAN, half a hole": 1.28, "LAK, whole hole": 0.73}}, "run_times": ["r²SCAN ground state, with core levels and field gradients, in VASP, 2 runs (171 to 172 atoms): 662 to 811 s each on 16 vCPUs (AMD EPYC).", "r²SCAN single point with a core hole, and its absorption at that density, in VASP, 2 runs (171 to 172 atoms): 2,755 to 2,904 s each on 16 vCPUs (AMD EPYC).", "r²SCAN single point with half a core hole, and its absorption at that density, in VASP, 2 runs (171 to 172 atoms): 2,466 to 2,556 s each on 16 vCPUs (AMD EPYC, Intel Xeon).", "LAK single point with a core hole, and its absorption at that density, in VASP, 2 runs (171 to 172 atoms): 1,699 to 3,195 s each on 16 vCPUs (AMD EPYC, Intel Xeon).", "LAK ground state, with core levels and field gradients, in VASP, 2 runs (171 to 172 atoms): 570 to 789 s each on 16 vCPUs (AMD EPYC)."]}